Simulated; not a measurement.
{"film": "amorphous SiO₂", "guest": "Mo", "method": "Plane-wave PAW DFT in our DFT code, at Γ, in fixed periodic cells with one added atom of the guest. Many starts were proposed by a learned potential, and r²SCAN found every structure here, with a cutoff of 330 eV, coarse grids and a held total spin. Energies are single points at those structures, with a free spin and the program's search for lower electronic states, in r²SCAN, r²SCAN+rVV10 and PBEsol at 570 eV, and in HSE06 and DD-PBE0 at 510 eV. (The cutoffs are smooth, and the program's warnings quote their upper ends, 10% higher.) Another method may prefer another site, spin or path than r²SCAN's. DD-PBE0 is PBE0 with 1/ε∞ of exact exchange, here 0.47. A full shell with a wide gap was tested for a magnetic state only in r²SCAN. There is no spin–orbit coupling, and no thermal or zero-point term. A cell's highest filled and lowest empty Kohn–Sham levels are given where they lie at the guest, shifted for its images, which can put them outside the gap.", "cells": "The film is modelled by 6 periodic cells, with no surface, which were chosen from 12 for a low energy, a wide gap and few dangling bonds. First the learned potential PET-MAD-S 1.6 quenched them from the melt at a median rate of about 80 K/ps, with springs to keep hot anions from pairing. r²SCAN, in an earlier build of our DFT code, then aged each by keeping whichever of over 100 local disturbances lowered it, and r²SCAN+rVV10 relaxed it to zero stress. This record uses 4 of them.", "check_against_measurements": "We found no measured energy of solution or charge level to check these against. Ten ions' bonds in silica, two silicate glasses and As₂Se₃ were a mean of 3.7% from those in X-ray absorption, and mostly too long, which missed our mark of 3%. The measured ions have compensating charges nearby, which these lack, and six are in a glass of another composition.", "known_errors": "Cells scatter by a median 0.14 eV, and in 10 trials another seed's first search moved the stablest energy by a mean of 0.15 eV (each about 6% of a typical one), and at worst by 0.65 eV. In cells four times as large, 9 energies at charge +1 moved by a mean of 0.02 eV (about 1%), 16 at +2 by 0.10 eV (2%), and 10 at higher charges by 0.25 eV (5%), and at worst by 0.53 eV. About a tenth of charged sites have a potential that is centred away from the guest, and can be further off. VASP's r²SCAN, at the same structures, differed from 21 energies of solution by a mean of 0.04 eV (1.5%). A search twice as hard found a site over 0.1 eV lower for 16 of 81 charges, and ended that much higher for 3. Real films have rarer and deeper sites, and other defects, than a few small cells do, and their density may differ.", "film_alone": {"atoms_in_a_cell": {"O": 72, "Si": 36}, "density_g_per_cm3": 2.24, "r²SCAN_permittivity_at_Γ_as_a_median_of_three_cells": {"static": 3.82, "optical": 2.14}, "gap_at_Γ_eV": {"r²SCAN": 6.39, "r²SCAN+rVV10": 6.27, "PBEsol": 5.66, "HSE06": 7.5, "DD-PBE0": 10.58}}, "definitions": "An energy of solution is that of moving one atom from its own crystal (bcc Mo, relaxed in each semilocal method on a dense mesh), or from the vacuum, to the lowest site found in a cell. Any electrons go to or from the middle of that method's gap. A real contact sets another Fermi level, and each eV higher adds the charge × 1 eV, so a negative energy needn't mean that the metal dissolves. A charge is the whole cell's, and needn't be the guest's oxidation state. Its images are corrected by Kumagai and Oba's scheme. Charges from 0 to +3 were tried. A learned potential relaxed over 100 starts in a cell, in its voids and its bonds, and at each charge r²SCAN relaxed the lowest few and some others. The guest replaces no atom, so a slow reaction with the film could end lower. A charge has values only if r²SCAN leaves no loose electron, hole or spin in the film in at least half of the cells, though the film's own bonds may take up or give a pair of electrons. A level under 0 or over the gap lies in a band. Two of the film's atoms count as bonded up to 0.33 Å over their covalent radii's sum, unless both are Si, Ge, B or P and they share two or more N, O or C neighbours. A bond is listed as broken or made only if their distance also changes by over 0.5 Å, and a metal's contacts with metals, Si or Ge aren't listed.", "stablest_charge_at_mid-gap": {"r²SCAN": "+1", "r²SCAN+rVV10": "+1", "PBEsol": "+1", "HSE06": "+1", "DD-PBE0": "+2"}, "its_mean_energy_of_solution_eV": {"from_its_crystal": {"r²SCAN": 4.17, "r²SCAN+rVV10": 4.12, "PBEsol": 5.17}, "from_the_free_atom": {"r²SCAN": -1.44, "r²SCAN+rVV10": -1.87, "PBEsol": -1.94, "HSE06": -1.45, "DD-PBE0": -1.69}}, "references'_moments_μB": {"the_free_atom": 6.0}, "mean_charge_levels_over_the_valence_edge_eV": {"r²SCAN": {"+3/+2": 0.1, "+2/+1": 2.29, "+1/0": 3.59}, "r²SCAN+rVV10": {"+3/+2": 0.13, "+2/+1": 2.3, "+1/0": 3.57}, "PBEsol": {"+3/+2": 0.2, "+2/+1": 1.97, "+1/0": 3.09}, "HSE06": {"+3/+2": 0.84, "+2/+1": 3.25, "+1/0": 4.43}, "DD-PBE0": {"+3/+2": 2.44, "+2/+1": 5.33, "+1/0": 6.39}}, "methods_agree_on": {"the_stablest_charge": false, "the_sign_from_its_crystal": true, "the_sign_from_the_free_atom": true}, "by_charge": {"0": {"mean_from_its_crystal_eV": {"r²SCAN": 4.57, "r²SCAN+rVV10": 4.56, "PBEsol": 5.43}, "mean_from_the_free_atom_eV": {"r²SCAN": -1.05, "r²SCAN+rVV10": -1.43, "PBEsol": -1.68, "HSE06": -0.76, "DD-PBE0": -0.55}, "r²SCAN_lowest_sites": {"cell 1": {"from_its_crystal_eV": 4.66, "film's_bonds_changed": {"broken": {"Si–O": 1}}, "neighbours_Å": "O 1.97, O 2.33, Si 2.53, O 2.75", "guest's_Bader_charge_e": 0.99, "cell's_moment_μB": 4.0, "guest's_Hirshfeld_moment_μB": 3.54, "highest_filled_level": {"over_the_film's_valence_edge_eV": 3.39, "share_on_the_guest": 0.77}, "lowest_empty_level": {"over_the_film's_valence_edge_eV": 5.82, "share_on_the_guest": 0.71}, "atoms_within_3.6_Å_of_the_guest_xyz": "O 0.51 1.75 -0.74; O -0.85 -1.95 0.96; Si -2.11 1.08 0.86; O 2.35 -0.64 -1.28; Si -2.49 -1.62 1.08; Si 1.03 2.27 -2.14; O -2.79 -0.18 1.73; Si 0.12 -3.26 1.25; O -3.14 -1.63 -0.40; O -2.18 1.07 -2.63"}, "cell 2": {"from_its_crystal_eV": 4.35, "film's_bonds_changed": {"broken": {"Si–O": 1}}, "neighbours_Å": "O 1.99, Si 2.52, O 2.53, O 2.71, O 2.77", "guest's_Bader_charge_e": 0.99, "cell's_moment_μB": 4.0, "guest's_Hirshfeld_moment_μB": 3.44, "highest_filled_level": {"over_the_film's_valence_edge_eV": 3.44, "share_on_the_guest": 0.73}, "lowest_empty_level": {"over_the_film's_valence_edge_eV": 5.86, "share_on_the_guest": 0.67}, "atoms_within_3.6_Å_of_the_guest_xyz": "O -0.66 -0.58 -1.78; Si -1.48 1.92 -0.69; O 1.14 0.01 2.26; O -0.98 -2.24 1.17; O 2.15 0.14 -1.74; O -0.86 1.64 2.75; O 1.55 -2.46 1.66; Si -0.95 -1.85 -2.67; O -2.87 1.30 -1.32; O -2.07 2.70 0.67; O 2.14 2.62 -0.79; Si 2.24 -1.23 2.44; Si 0.17 0.66 3.47; Si 2.28 1.73 -2.12"}, "cell 3": {"from_its_crystal_eV": 4.59, "film's_bonds_changed": {"broken": {"Si–O": 1}}, "neighbours_Å": "O 1.97, O 2.28, O 2.43, Si 2.51", "guest's_Bader_charge_e": 1.06, "cell's_moment_μB": 4.0, "guest's_Hirshfeld_moment_μB": 3.45, "highest_filled_level": {"over_the_film's_valence_edge_eV": 3.35, "share_on_the_guest": 0.73}, "lowest_empty_level": {"over_the_film's_valence_edge_eV": 5.83, "share_on_the_guest": 0.7}, "atoms_within_3.6_Å_of_the_guest_xyz": "O -0.27 -0.50 1.89; O -0.52 0.03 -2.22; O -1.40 -1.83 -0.79; Si 1.29 2.10 0.47; Si -1.75 -1.07 -2.23; Si 0.94 -1.11 2.71; O -0.09 3.02 0.74; O 0.78 -2.79 -1.73; Si -0.50 -3.23 -0.85; O 1.77 -2.22 1.87; O 2.02 2.78 -0.88; Si 0.20 0.89 -3.43"}, "cell 4": {"from_its_crystal_eV": 4.66, "film's_bonds_changed": {"broken": {"Si–O": 1}}, "neighbours_Å": "O 1.96, O 2.33, Si 2.44, O 2.45", "guest's_Bader_charge_e": 0.99, "cell's_moment_μB": 4.0, "guest's_Hirshfeld_moment_μB": 3.31, "highest_filled_level": {"over_the_film's_valence_edge_eV": 3.59, "share_on_the_guest": 0.73}, "lowest_empty_level": {"over_the_film's_valence_edge_eV": 5.89, "share_on_the_guest": 0.65}, "atoms_within_3.6_Å_of_the_guest_xyz": "O 0.96 1.49 -0.83; O -0.94 -0.83 1.96; Si 0.21 -1.16 -2.13; O 1.51 -0.07 1.93; Si 0.30 -0.39 2.95; O -2.29 1.49 -1.32; O -2.70 1.00 1.26; Si -2.56 -0.48 1.93; Si 0.68 2.66 -1.87; O 1.78 -1.69 -2.26; O 0.21 -0.21 -3.49; O -0.87 -2.35 -2.58"}}}, "+1": {"mean_from_its_crystal_eV": {"r²SCAN": 4.17, "r²SCAN+rVV10": 4.12, "PBEsol": 5.17}, "mean_from_the_free_atom_eV": {"r²SCAN": -1.44, "r²SCAN+rVV10": -1.87, "PBEsol": -1.94, "HSE06": -1.45, "DD-PBE0": -1.65}, "r²SCAN_lowest_sites": {"cell 1": {"from_its_crystal_eV": 4.23, "charge_correction_in_that_eV": 0.41, "film's_bonds_changed": "none", "neighbours_Å": "O 2.25, O 2.28", "guest's_Bader_charge_e": 0.89, "cell's_moment_μB": 5.0, "guest's_Hirshfeld_moment_μB": 4.49, "highest_filled_level": {"over_the_film's_valence_edge_eV": 1.94, "share_on_the_guest": 0.78}, "atoms_within_3.6_Å_of_the_guest_xyz": "O 1.13 -0.02 1.95; O -1.20 0.00 -1.94; O -1.42 2.42 -1.30; Si -1.48 -1.57 -2.37; O -0.57 -1.99 2.48; O 1.05 3.03 -0.54; Si -1.31 1.52 -2.64; Si 0.46 -1.00 3.18; O -0.80 3.02 1.28; O 0.01 -2.12 -2.63; Si -0.53 3.33 -0.28; Si 2.75 0.36 1.96; O 3.21 0.98 0.54; O -2.09 -2.52 -1.21"}, "cell 2": {"from_its_crystal_eV": 3.99, "charge_correction_in_that_eV": 0.42, "film's_bonds_changed": {"broken": {"Si–O": 1}}, "neighbours_Å": "O 1.91, O 2.15, O 2.36, O 2.55, Si 2.56", "guest's_Bader_charge_e": 1.44, "cell's_moment_μB": 3.0, "guest's_Hirshfeld_moment_μB": 2.54, "highest_filled_level": {"over_the_film's_valence_edge_eV": 1.58, "share_on_the_guest": 0.67}, "lowest_empty_level": {"over_the_film's_valence_edge_eV": 3.8, "share_on_the_guest": 0.73}, "atoms_within_3.6_Å_of_the_guest_xyz": "O -0.86 1.69 0.26; O 1.61 0.99 -1.03; O -1.23 -1.22 1.60; O 1.97 -1.42 -0.78; Si -1.21 -1.13 -1.96; O 1.25 -1.56 2.27; Si 2.91 -0.10 -1.10; O -0.03 -2.20 -2.37; O 0.87 0.86 3.03; Si 1.17 -2.72 -1.43; Si -0.21 -2.18 2.55; O -2.44 -2.01 -1.31; Si -1.96 2.81 -0.12; Si 1.83 2.62 -1.38"}, "cell 3": {"from_its_crystal_eV": 4.17, "charge_correction_in_that_eV": 0.43, "film's_bonds_changed": "none", "neighbours_Å": "O 2.22, O 2.25", "guest's_Bader_charge_e": 0.88, "cell's_moment_μB": 5.0, "guest's_Hirshfeld_moment_μB": 4.53, "highest_filled_level": {"over_the_film's_valence_edge_eV": 1.64, "share_on_the_guest": 0.8}, "lowest_empty_level": {"over_the_film's_valence_edge_eV": 4.86, "share_on_the_guest": 0.45}, "atoms_within_3.6_Å_of_the_guest_xyz": "O 1.19 0.64 -1.76; O -1.51 -0.53 1.58; O -1.04 -2.90 0.78; Si -2.27 -1.97 1.15; O 3.05 -0.83 -0.76; Si 0.29 1.39 -2.94; Si -1.99 0.77 2.49; Si 2.84 0.34 -1.83; O -0.70 1.68 2.88; O -1.04 0.51 -3.22"}, "cell 4": {"from_its_crystal_eV": 4.29, "charge_correction_in_that_eV": 0.42, "film's_bonds_changed": {"broken": {"Si–O": 1}}, "neighbours_Å": "O 1.91, O 2.29, O 2.36, O 2.39, Si 2.51", "guest's_Bader_charge_e": 1.36, "cell's_moment_μB": 3.0, "guest's_Hirshfeld_moment_μB": 2.53, "highest_filled_level": {"over_the_film's_valence_edge_eV": 1.5, "share_on_the_guest": 0.66}, "lowest_empty_level": {"over_the_film's_valence_edge_eV": 3.65, "share_on_the_guest": 0.73}, "atoms_within_3.6_Å_of_the_guest_xyz": "O 1.23 1.18 -0.86; O 1.58 -0.41 1.61; O -0.78 -1.14 1.92; O -1.82 0.97 -1.21; Si 0.50 -1.43 -2.00; O -2.53 0.62 1.29; Si 0.54 -0.80 2.84; Si 1.00 2.36 -1.92; Si -2.40 -0.86 1.98; Si -3.15 1.00 -0.18; O 2.07 -1.88 -1.95; O 0.50 -0.61 -3.42; O -0.18 1.91 -2.98; O -0.55 -2.65 -2.32"}}}, "+2": {"mean_from_its_crystal_eV": {"r²SCAN": 5.08, "r²SCAN+rVV10": 4.95, "PBEsol": 6.03}, "mean_from_the_free_atom_eV": {"r²SCAN": -0.54, "r²SCAN+rVV10": -1.03, "PBEsol": -1.08, "HSE06": -0.95, "DD-PBE0": -1.69}, "r²SCAN_lowest_sites": {"cell 1": {"from_its_crystal_eV": 5.19, "charge_correction_in_that_eV": 1.62, "film's_bonds_changed": "none", "neighbours_Å": "O 2.15, O 2.23, O 2.29, O 2.40", "guest's_Bader_charge_e": 1.51, "cell's_moment_μB": 4.0, "guest's_Hirshfeld_moment_μB": 3.55, "highest_filled_level": {"over_the_film's_valence_edge_eV": -0.31, "share_on_the_guest": 0.78}, "lowest_empty_level": {"over_the_film's_valence_edge_eV": 2.41, "share_on_the_guest": 0.71}, "atoms_within_3.6_Å_of_the_guest_xyz": "O 0.20 -1.84 1.11; O 0.36 1.66 -1.44; O 2.17 -0.46 0.56; O -2.38 -0.20 0.26; O -1.94 0.11 -2.11; Si 1.86 -1.92 1.29; O 2.14 -0.16 -2.22; Si 1.08 0.94 -2.80; O -1.86 0.73 2.54; O -1.20 3.11 0.08; Si -2.74 -0.43 1.86; Si 0.09 3.24 -0.88; Si -3.21 0.24 -1.12; Si -1.00 -2.83 1.76; O 0.64 0.07 3.45"}, "cell 2": {"from_its_crystal_eV": 4.89, "charge_correction_in_that_eV": 1.53, "film's_bonds_changed": {"broken": {"Si–O": 1}, "made": {"Si–O": 1}}, "neighbours_Å": "O 1.95, O 2.23, O 2.25, O 2.27", "guest's_Bader_charge_e": 1.47, "cell's_moment_μB": 4.0, "guest's_Hirshfeld_moment_μB": 3.45, "highest_filled_level": {"over_the_film's_valence_edge_eV": 1.11, "share_on_the_guest": 0.72}, "lowest_empty_level": {"over_the_film's_valence_edge_eV": 3.81, "share_on_the_guest": 0.72}, "atoms_within_3.6_Å_of_the_guest_xyz": "O -0.92 -1.23 1.21; O 1.08 0.47 -1.89; O 0.52 1.28 1.78; O -0.59 -1.38 -1.71; Si 0.13 -0.45 -2.90; O -1.15 2.83 0.51; O 2.98 -0.80 -0.47; Si 2.73 0.33 -1.58; O 0.91 -3.11 -0.54; Si -0.52 2.59 1.99; Si -0.48 -3.00 -1.33; Si -1.19 -1.74 2.66; Si 1.73 0.94 2.88"}, "cell 3": {"from_its_crystal_eV": 5.11, "charge_correction_in_that_eV": 1.67, "film's_bonds_changed": "none", "neighbours_Å": "O 2.13, O 2.19, O 2.23, O 2.49", "guest's_Bader_charge_e": 1.51, "cell's_moment_μB": 4.0, "guest's_Hirshfeld_moment_μB": 3.59, "highest_filled_level": {"over_the_film's_valence_edge_eV": -0.33, "share_on_the_guest": 0.78}, "lowest_empty_level": {"over_the_film's_valence_edge_eV": 2.1, "share_on_the_guest": 0.7}, "atoms_within_3.6_Å_of_the_guest_xyz": "O 1.09 1.82 0.16; O -1.58 -1.47 0.38; O -0.39 0.45 -2.15; O 1.89 0.02 1.61; O -0.75 -0.67 2.83; Si 2.32 1.55 1.25; Si -2.00 -1.31 2.03; Si 0.92 1.17 -2.97; Si 0.73 3.14 -0.82; O -2.47 -0.97 -2.04; Si -2.74 -1.91 -0.80; O -0.86 3.33 -0.66; Si -1.74 -0.04 -3.09"}, "cell 4": {"from_its_crystal_eV": 5.13, "charge_correction_in_that_eV": 1.61, "film's_bonds_changed": "none", "neighbours_Å": "O 2.17, O 2.17, O 2.25, O 2.25, O 2.74", "guest's_Bader_charge_e": 1.48, "cell's_moment_μB": 4.0, "guest's_Hirshfeld_moment_μB": 3.49, "highest_filled_level": {"over_the_film's_valence_edge_eV": -0.27, "share_on_the_guest": 0.77}, "lowest_empty_level": {"over_the_film's_valence_edge_eV": 2.76, "share_on_the_guest": 0.69}, "atoms_within_3.6_Å_of_the_guest_xyz": "O 2.10 0.51 -0.16; O -0.60 -1.12 -1.76; O 0.12 0.83 2.09; O -2.23 -0.02 -0.35; O -1.45 2.23 0.64; Si -2.21 -1.39 -1.35; Si -2.47 1.66 -0.50; Si 1.05 -0.31 2.93; Si -0.79 2.27 2.15; O 2.40 -0.62 2.13; O 0.24 -1.69 2.82; Si 2.60 1.80 -1.14; Si 3.27 0.15 1.04; Si 0.39 -1.72 -2.98; O -1.91 2.21 -1.91; O 1.74 1.74 -2.50; O 1.70 -0.79 -3.06"}}}, "+3": {"mean_from_its_crystal_eV": {"r²SCAN": 8.18, "r²SCAN+rVV10": 7.96, "PBEsol": 8.67}, "mean_from_the_free_atom_eV": {"r²SCAN": 2.56, "r²SCAN+rVV10": 1.97, "PBEsol": 1.55, "HSE06": 1.97, "DD-PBE0": 1.16}, "r²SCAN_lowest_sites": {"cell 1": {"from_its_crystal_eV": 8.74, "charge_correction_in_that_eV": 3.76, "film's_bonds_changed": "none", "neighbours_Å": "O 2.12, O 2.21, O 2.24, O 2.24, O 2.26, O 2.27", "guest's_Bader_charge_e": 1.95, "cell's_moment_μB": 3.0, "guest's_Hirshfeld_moment_μB": 2.56, "lowest_empty_level": {"over_the_film's_valence_edge_eV": 0.31, "share_on_the_guest": 0.77}, "atoms_within_3.6_Å_of_the_guest_xyz": "O 0.73 0.51 -1.93; O -1.61 1.41 0.54; O 1.17 -1.89 -0.20; O 2.00 0.36 0.95; O -0.14 0.55 2.19; O -2.07 -0.57 -0.75; Si 1.40 0.05 2.49; Si -2.94 0.80 -0.27; Si -1.23 1.83 2.13; O 1.27 -1.54 2.48; Si 1.15 -2.70 1.33; Si 0.72 -2.72 -1.65; O -0.88 -2.76 -1.54; Si 2.05 1.65 -1.96; Si -1.94 -1.67 -2.06; Si 0.26 -0.40 -3.31; O 1.29 2.88 -1.31; O -0.31 -3.31 1.14; O -1.32 -0.67 -3.19; O 1.04 -1.75 -2.91; Si 3.55 0.19 0.23"}, "cell 2": {"from_its_crystal_eV": 7.36, "charge_correction_in_that_eV": 3.5, "film's_bonds_changed": {"broken": {"Si–O": 1}, "made": {"Si–O": 1}}, "neighbours_Å": "O 1.85, O 2.14, O 2.16, O 2.34, O 2.42", "guest's_Bader_charge_e": 1.95, "cell's_moment_μB": 3.0, "guest's_Hirshfeld_moment_μB": 2.6, "highest_filled_level": {"over_the_film's_valence_edge_eV": -1.42, "share_on_the_guest": 0.69}, "lowest_empty_level": {"over_the_film's_valence_edge_eV": 0.37, "share_on_the_guest": 0.68}, "atoms_within_3.6_Å_of_the_guest_xyz": "O -0.48 -1.44 1.07; O 1.20 0.25 -1.75; O 0.78 0.98 1.77; O -0.55 -1.48 -1.72; O -0.73 2.29 0.30; Si 0.30 -0.64 -2.89; Si -0.24 2.32 1.92; Si 2.91 0.15 -1.55; Si -0.90 -2.01 2.52; O 3.18 -0.98 -0.45; O 1.16 -3.09 -0.73; Si -0.27 -3.13 -1.43; Si 2.03 0.68 2.87"}, "cell 3": {"from_its_crystal_eV": 8.37, "charge_correction_in_that_eV": 3.64, "film's_bonds_changed": "none", "neighbours_Å": "O 2.09, O 2.13, O 2.13, O 2.15, O 2.37, O 2.38", "guest's_Bader_charge_e": 1.97, "cell's_moment_μB": 3.0, "guest's_Hirshfeld_moment_μB": 2.5, "highest_filled_level": {"over_the_film's_valence_edge_eV": -1.94, "share_on_the_guest": 0.66}, "lowest_empty_level": {"over_the_film's_valence_edge_eV": 0.61, "share_on_the_guest": 0.69}, "atoms_within_3.6_Å_of_the_guest_xyz": "O -0.85 1.39 1.31; O 2.03 0.63 0.10; O 1.10 -1.18 -1.39; O -1.30 -1.43 -0.94; O 0.53 -1.53 1.72; O -0.41 1.42 -1.87; Si 2.58 -0.77 -0.67; Si -0.26 -1.77 -2.21; O -2.87 0.22 0.16; Si -2.58 1.22 1.41; Si -2.97 -1.19 -0.71; Si 2.33 2.32 0.02; Si 0.17 2.50 2.16; O 2.82 -1.86 0.47; O 1.48 2.82 1.27; Si 1.68 -2.73 1.28; O 1.62 2.81 -1.33; O -0.60 -0.75 -3.38; Si 0.09 3.07 -1.77"}, "cell 4": {"from_its_crystal_eV": 8.24, "charge_correction_in_that_eV": 3.64, "film's_bonds_changed": "none", "neighbours_Å": "O 2.08, O 2.09, O 2.11, O 2.12, O 2.23", "guest's_Bader_charge_e": 1.98, "cell's_moment_μB": 3.0, "guest's_Hirshfeld_moment_μB": 2.57, "lowest_empty_level": {"over_the_film's_valence_edge_eV": -0.17, "share_on_the_guest": 0.71}, "atoms_within_3.6_Å_of_the_guest_xyz": "O -0.71 -1.43 -1.33; O -1.90 0.88 -0.02; O 0.60 -1.14 1.67; O -0.02 1.71 1.26; O 0.17 0.69 -2.11; Si -1.00 -0.45 -2.67; Si -1.64 2.17 1.08; O -1.03 -2.98 0.72; Si 1.44 2.17 1.96; Si -1.46 -2.88 -0.81; Si 0.01 -2.76 1.92; Si 1.24 -0.54 3.19; O 1.91 0.85 2.78; O 2.46 2.34 0.74; O -2.44 0.23 -2.47; Si -3.14 0.98 -1.23; Si 1.34 1.83 -2.70"}}}}, "doubts": ["Some of these results are doubtful; see the notes after them."], "notes_on_the_results": {"doubts": ["At charge +1, the cells' sites rank quite differently in PBEsol and DD-PBE0 than in r²SCAN, so the mean there is probably too high, and its levels unsure."]}, "run_times": ["the guest's starting places, by geometry alone, 4 runs: 8 s each on 4 vCPUs (AMD EPYC).", "relaxations with a learned potential, and not DFT, 32 runs (109 atoms): 5 to 23 s each on one shared H100.", "relaxations at each charge, in r²SCAN at the searches' cutoff, in our DFT code, 4 runs (109 atoms): 192 to 238 s each on one H200.", "single points in r²SCAN, then r²SCAN+rVV10, then PBEsol, with the search for lower states, in our DFT code, 20 runs (108 to 109 atoms): 39 to 221 s each on 8 vCPUs (AMD EPYC).", "single points in HSE06, then DD-PBE0, with the search for lower states, in our DFT code, 20 runs (108 to 109 atoms): 13 to 41 s each on one H200.", "relaxations of the film with the guest taken out, in r²SCAN at the searches' cutoff, in our DFT code, 4 runs (108 atoms): 196 to 583 s each on 4 vCPUs (AMD EPYC).", "relaxations at each charge, in r²SCAN at the searches' cutoff, in our DFT code (109 atoms): 1,401 s on 4 vCPUs (AMD EPYC).", "the free atom in r²SCAN, in our DFT code (1 atoms): 24 s on 8 vCPUs (AMD EPYC).", "the free atom in r²SCAN+rVV10, in our DFT code (1 atoms): 32 s on 8 vCPUs (AMD EPYC).", "the free atom in PBEsol, in our DFT code (1 atoms): 15 s on 8 vCPUs (AMD EPYC).", "the free atom in HSE06, in our DFT code (1 atoms): 23 s on 8 vCPUs (AMD EPYC).", "the free atom in DD-PBE0, in our DFT code (1 atoms): 33 s on 8 vCPUs (AMD EPYC).", "the guest's own crystal, relaxed in r²SCAN, in our DFT code (1 atoms): 11 s on 8 vCPUs (AMD EPYC).", "the guest's own crystal, relaxed in r²SCAN+rVV10, in our DFT code (1 atoms): 14 s on 8 vCPUs (AMD EPYC).", "the guest's own crystal, relaxed in PBEsol, in our DFT code (1 atoms): 8 s on 8 vCPUs (AMD EPYC)."]}